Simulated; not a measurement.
{"formula": "CaBiO3", "space_group": "R3", "property": "orbital make-up of the electronic states", "method": {"name": "r²SCAN, with Löwdin's projections of the states", "program": "our DFT code", "known_error": "In our tests on 61 crystals, our DFT code and VASP agreed within 0.05 eV on a centre and 1 point on a share nine times in ten, but another choice of orbitals often changes a share by 10 to 60% of itself, and typically moves a centre by 0.1 eV, or by 0.3 for an early metal's d and 0.7 for a metal's p."}, "notes": ["Our DFT code projects the states on free atoms' orbitals, made orthogonal by Löwdin's method, and our own script averages over energy, so counts and shares are approximate.", "A shell's centre is the mean energy of the middle 80% of its filled states, over all its element's atoms, and its marks are the means around their 10% and 90% points. Its count includes its share of the bonds, so a formally empty shell has one too.", "What a shell has below the lowest energy that is counted, as in the 2s bands of N, O and F, is left out, so its count can be short.", "Energies are from the valence-band top, and states are counted down to −12 eV, or −17 for Bi 6s. A shell may have gaps between its marks, so its centre is a mean and needn't be a level. Weight in a distant band can pull a mark far out, and the centre too.", "The shares of the highest filled and the lowest empty state are means over any states that are degenerate with them. Those within 0.3 eV can differ, since a flatter band nearby can outweigh that state.", "The rest of the states lies in shells that aren't named, such as most elements' outer s, or in no orbital, as between the atoms. Most metals' empty p shells aren't projected on, so their neighbours' counts and shares take in part of that weight.", "The empty d shell of Ca is projected on for the shares, and not for the counts.", "The d shell of Ca is wide enough to take in part of the neighbours' states, so its weight in the filled states can be too high.", "These states are calculated without spin–orbit coupling, which would split Bi 6p.", "The remaining notes are on the crystal's structure and ground state.", "The gap in r²SCAN is typically 20 to 30% too narrow, by our tests."], "structure": {"cell": {"a": 5.881, "c": 14.836}, "sites": [["Ca", "3a", 0, 0, 0], ["Ca", "3a", 0, 0, 0.2218], ["Bi", "3a", 0, 0, 0.5028], ["Bi", "3a", 0, 0, 0.7159], ["O", "9b", 0.0677, 0.3403, 0.7813], ["O", "9b", 0.0711, 0.6801, 0.2821]], "relaxed_in": "r²SCAN", "starting_structure": "a calculated one from the Open Quantum Materials Database"}, "values": {"filled_shells": {"Bi 6s": {"electrons_per_atom": 1.4, "centre_eV": -8.74, "lower_mark_eV": -9.6, "upper_mark_eV": -3.0}, "Bi 6p": {"electrons_per_atom": 1.2, "centre_eV": -3.73, "lower_mark_eV": -4.5, "upper_mark_eV": -2.4}, "O 2p": {"electrons_per_atom": 5.1, "centre_eV": -2.14, "lower_mark_eV": -4.6, "upper_mark_eV": -0.9}}, "shares_within_0.3_eV_of_the_valence_band_top_percent": {"O 2p": 78, "Bi 6s": 14, "Bi 6p": 3, "Ca 3d": 3, "the rest": 3}, "shares_within_0.3_eV_of_the_conduction_band_bottom_percent": {"O 2p": 55, "Bi 6s": 29, "Ca 3d": 6, "Bi 6p": 3, "the rest": 7}, "shares_of_the_highest_filled_state_percent": {"O 2p": 77, "Bi 6s": 15, "Bi 6p": 3, "Ca 3d": 3, "the rest": 2}, "shares_of_the_lowest_empty_state_percent": {"O 2p": 53, "Bi 6s": 28, "Ca 3d": 8, "Bi 6p": 3, "the rest": 7}}, "ground_state": {"method": "r²SCAN", "program": "our DFT code", "energy_above_hull_meV_per_atom": 0, "magnetic_order": "none"}, "run_times": {"this_property": ["Our DFT code, r²SCAN single point with density of states, 2 runs (10 atoms, 5×5×5 k-mesh, 12×12×12 k-mesh for the density of states): 22 to 26 s each on 16 vCPUs (AMD EPYC).", "Of these, the runs added for the analysis of the shells (methods run: r²SCAN) used 6.9 vCPU-minutes.", "Of these, the runs added for the analysis of the band edges (methods run: r²SCAN) used 5.9 vCPU-minutes.", "A calculation may also rest on runs that weren't added for it."]}}